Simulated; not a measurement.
{"formula": "Na3CeCl7", "space_group": "Cm", "property": "spin–orbit splittings at the band edges", "method": {"name": "r²SCAN with spin–orbit coupling", "program": "dft", "known_error": "In our tests on 11 semiconductors with no atom heavier than tellurium, r²SCAN's split-off energies were typically 5% under the measured ones (in Carrier and Wei, arXiv:cond-mat/0403409), while its gaps are usually too narrow, and its spin splittings have had only one test against measurement (Sakano et al., arXiv:1205.3005)."}, "notes": ["The bands, and so the gap, were made self-consistent with spin–orbit coupling, with no atom moved.", "Coordinates of k are in the reciprocal axes of the conventional cell."], "caution": "The crystal's structure or ground state is in some doubt; see the notes after the results.", "structure": {"cell": {"a": 8.553, "b": 10.443, "c": 6.922, "beta": 114.92}, "sites": [["Na", "2a", 0, 0, 0], ["Na", "4b", 0.0642, 0.2552, 0.5951], ["Ce", "2a", 0.4937, 0, 0.0536], ["Cl", "2a", 0.1559, 0, 0.7277], ["Cl", "2a", 0.3289, 0, 0.2995], ["Cl", "2a", 0.6528, 0, 0.7992], ["Cl", "4b", 0.2267, 0.3419, 0.3404], ["Cl", "4b", 0.4177, 0.2434, 0.8913]], "relaxed_in": "r²SCAN+rVV10", "starting_structure": "a calculated one from the Alexandria database"}, "values": {"r²SCAN_gap_without_the_coupling_eV": 1.02, "r²SCAN_gap_with_the_coupling_eV": 0.9, "valence_top_at": "zone-boundary point k = (0, 0, 0.5)", "conduction_bottom_at": "near k = (0.83, 0, −0.17)", "valence_spin_splitting_meV": 0, "valence_spin_splitting_coefficient_α_eV_Å": "under 0.05", "conduction_spin_splitting_meV": 12}, "ground_state": {"method": "r²SCAN+rVV10", "program": "dft", "energy_above_hull_meV_per_atom": 40, "magnetic_order": "none"}, "notes_on_the_results": {"notes": ["Without the coupling, neither edge is a threefold level that lies clear of the other bands, so no split-off energy is given.", "Spins at the valence edge: the band's two branches lie within 1 meV of each other. Near the zone-boundary point k = (0, 0, 0.5) they have no splitting that is linear in k, or one with a coefficient under 0.05 eV Å. The fit gives about 0.015, which is too small to be resolved here.", "Spins at the conduction edge: the band's two branches lie 12 meV apart, with their spins along [0 1 0]. The edge is a valley away from the k-points at which time reversal makes them meet, so it has no linear coefficient.", "The remaining notes are on the crystal's structure and ground state.", "The crystal's relaxation moved far from the starting structure.", "At its size, the gap in r²SCAN+rVV10 is typically 20 to 40% too narrow, by our tests, and can be under half the real one."]}, "run_times": {"this_property": ["r²SCAN single point, 2 runs (11 atoms): 21 s (36 k-points) and 30 s (144 k-points) on 4 vCPUs (Intel Xeon).", "r²SCAN single point with band energies, 2 runs (11 atoms, 36 k-points): 29 s (bands at 64 k-points) and 32 s (bands at 10 k-points) on 4 vCPUs (Intel Xeon).", "r²SCAN+SOC single point with band energies (11 atoms, 36 k-points, with a search for the band edges over many further k-points): 68 s on 16 vCPUs (Intel Xeon).", "Together these used 26 vCPU-minutes."]}}